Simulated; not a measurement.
{"material": "amorphous La₀.₇Sc₀.₃O₁.₂₉N₀.₁₄ on GaN", "family": "amorphous insulators on GaN and silicon carbide", "design": {"channel": "GaN", "host": "La", "guest": "Sc", "share": 0.3, "nitrogen": 0.1}, "what": "one periodic stack of amorphous La₀.₇Sc₀.₃O₁.₂₉N₀.₁₄ and GaN(0001), with two interfaces", "formula": "Ga120La30Sc13H18N127O63", "method": "Quenched from the melt with the learned potential PET-MAD, and partly relaxed in r²SCAN with the channel's inner planes held. The barriers use this stack's line-up, HSE06 edges for the channel, and dielectric-dependent PBE0 edges for the vibrating glass. The channel is two mirrored halves, whose backs are capped with hydrogen and face each other across a gap.", "check_against_measurements": {"summary": "Barriers for holes were compared with 18 photoemission values from three groups, mostly of simple oxides on GaN. A change of insulator within one group's values was 0.63 eV off, against 1.03 eV for predicting no change, but among the metal oxides alone it was hardly better than predicting no change. Barriers for electrons failed the same check (1.6 eV off, no better than no change), and oxynitrides, the interface's own dipole and the other properties are unchecked.", "properties": {"barrier for holes": {"bar": "missed, with an error in a change of 0.63 eV, where 0.5 was allowed and predicting no change gives 1.03", "least_change_taken_as_resolved": "0.65 eV"}}, "failed": {"barrier for electrons": "an error in a change of 1.63 eV, against a bar of 0.50 and 1.60 for predicting no change"}}, "known_limit": "Against 12 measured cases on GaN and SiC, ten of this method's conduction edges were within about 0.8 eV, as often high as low. MgO's was about 3 eV too low, and that of an oxide of Al and Ti 1.5 eV too high. So a change in the barrier for electrons between insulators was no better than predicting none.", "caveats": ["By our own rule, a cell is partly crystallised if its cations' strongest Bragg peak is over half a perfect crystal's. Glassy ones have 0.15 to 0.4 of it, and some lie between.", "The hybrid's gaps of these glasses can miss those of real films by about 2 eV either way. Silica's is 9.9 eV against a measured 8.9 (Afanas'ev and Stesmans, 2000), and MgO's barriers on GaN are 2.3 eV for holes and 0.1 for electrons, against a measured 1.2 and 2.8 (Supardan and colleagues, 2019)."], "against_photoemission": "This very pair wasn't compared. In the check's La₂O₃ on GaN, the barrier for holes is 0.97 eV below one group's measured value. Nitrogen moves the valence edge, and this design may miss by another amount.", "quench_ps": 13.8, "partly_crystallised": false, "strongest_bragg_peak_of_the_cations": 0.31, "barriers_ev": {"electrons": 1.631, "holes": -0.846}, "r2scan_gap_at_one_k_point_ev": 1.008, "largest_force_left_ev_angstrom": 0.298, "structure_from_learned_potential": {"lattice_angstrom": [[9.567, 5.524, 0.0], [-9.567, 5.524, 0.0], [0.0, 0.0, 48.542]], "sites_fractional": [["Ga", 0.997, 0.4987, 0.5775], ["Ga", 0.1686, 0.8525, 0.5781], ["Ga", 0.023, 0.9996, 0.5787], ["Ga", 0.1737, 0.3422, 0.58], ["Ga", 0.332, 0.6692, 0.5694], ["Ga", 0.3175, 0.1475, 0.579], ["Ga", 0.5017, 0.4912, 0.5777], ["Ga", 0.6652, 0.8274, 0.5779], ["Ga", 0.5009, 0.9997, 0.5797], ["Ga", 0.6661, 0.3252, 0.5779], ["Ga", 0.8317, 0.6617, 0.578], ["Ga", 0.8367, 0.1615, 0.5791], ["N", 0.1652, 0.6736, 0.5661], ["N", 0.342, 0.9987, 0.5631], ["N", 0.1694, 0.1772, 0.5644], ["N", 0.3388, 0.5042, 0.5644], ["N", 0.5024, 0.8357, 0.5647], ["N", 0.4934, 0.3196, 0.5661], ["N", 0.6654, 0.6611, 0.5647], ["N", 0.8417, 0.9943, 0.5674], ["N", 0.6697, 0.1599, 0.5651], ["N", 0.8292, 0.4952, 0.5646], ["N", 0.9942, 0.8246, 0.5631], ["N", 0.0021, 0.3332, 0.5658], ["Ga", 0.164, 0.6681, 0.524], ["Ga", 0.335, 0.0004, 0.5239], ["Ga", 0.1671, 0.1681, 0.5245], ["Ga", 0.3338, 0.4977, 0.5236], ["Ga", 0.5028, 0.8367, 0.5237], ["Ga", 0.4989, 0.3303, 0.5252], ["Ga", 0.667, 0.6659, 0.5246], ["Ga", 0.8357, 0.9997, 0.5256], ["Ga", 0.6671, 0.1656, 0.5249], ["Ga", 0.8322, 0.4995, 0.5244], ["Ga", 0.9986, 0.8322, 0.5238], ["Ga", 0.0004, 0.3327, 0.5251], ["N", 0.0, 0.5, 0.5113], ["N", 0.1667, 0.8333, 0.5113], ["N", 0.0, 0.0, 0.5113], ["N", 0.1667, 0.3333, 0.5113], ["N", 0.3333, 0.6667, 0.5113], ["N", 0.3333, 0.1667, 0.5113], ["N", 0.5, 0.5, 0.5113], ["N", 0.6667, 0.8333, 0.5113], ["N", 0.5, 0.0, 0.5113], ["N", 0.6667, 0.3333, 0.5113], ["N", 0.8333, 0.6667, 0.5113], ["N", 0.8333, 0.1667, 0.5113], ["Ga", 0.0, 0.5, 0.471], ["Ga", 0.1667, 0.8333, 0.471], ["Ga", 0.0, 0.0, 0.471], ["Ga", 0.1667, 0.3333, 0.471], ["Ga", 0.3333, 0.6667, 0.471], ["Ga", 0.3333, 0.1667, 0.471], ["Ga", 0.5, 0.5, 0.471], ["Ga", 0.6667, 0.8333, 0.471], ["Ga", 0.5, 0.0, 0.471], ["Ga", 0.6667, 0.3333, 0.471], ["Ga", 0.8333, 0.6667, 0.471], ["Ga", 0.8333, 0.1667, 0.471], ["N", 0.1667, 0.6667, 0.4578], ["N", 0.3333, 1.0, 0.4578], ["N", 0.1667, 0.1667, 0.4578], ["N", 0.3333, 0.5, 0.4578], ["N", 0.5, 0.8333, 0.4578], ["N", 0.5, 0.3333, 0.4578], ["N", 0.6667, 0.6667, 0.4578], ["N", 0.8333, 1.0, 0.4578], ["N", 0.6667, 0.1667, 0.4578], ["N", 0.8333, 0.5, 0.4578], ["N", 0.0, 0.8333, 0.4578], ["N", 1.0, 0.3333, 0.4578], ["Ga", 0.1667, 0.6667, 0.4175], ["Ga", 0.3333, 1.0, 0.4175], ["Ga", 0.1667, 0.1667, 0.4175], ["Ga", 0.3333, 0.5, 0.4175], ["Ga", 0.5, 0.8333, 0.4175], ["Ga", 0.5, 0.3333, 0.4175], ["Ga", 0.6667, 0.6667, 0.4175], ["Ga", 0.8333, 1.0, 0.4175], ["Ga", 0.6667, 0.1667, 0.4175], ["Ga", 0.8333, 0.5, 0.4175], ["Ga", 0.0, 0.8333, 0.4175], ["Ga", 1.0, 0.3333, 0.4175], ["N", 0.0, 0.5, 0.4043], ["N", 0.1667, 0.8333, 0.4043], ["N", 0.0, 0.0, 0.4043], ["N", 0.1667, 0.3333, 0.4043], ["N", 0.3333, 0.6667, 0.4043], ["N", 0.3333, 0.1667, 0.4043], ["N", 0.5, 0.5, 0.4043], ["N", 0.6667, 0.8333, 0.4043], ["N", 0.5, 0.0, 0.4043], ["N", 0.6667, 0.3333, 0.4043], ["N", 0.8333, 0.6667, 0.4043], ["N", 0.8333, 0.1667, 0.4043], ["Ga", 0.0, 0.5, 0.364], ["Ga", 0.1667, 0.8333, 0.364], ["Ga", 0.0, 0.0, 0.364], ["Ga", 0.1667, 0.3333, 0.364], ["Ga", 0.3333, 0.6667, 0.364], ["Ga", 0.3333, 0.1667, 0.364], ["Ga", 0.5, 0.5, 0.364], ["Ga", 0.6667, 0.8333, 0.364], ["Ga", 0.5, 0.0, 0.364], ["Ga", 0.6667, 0.3333, 0.364], ["Ga", 0.8333, 0.6667, 0.364], ["Ga", 0.8333, 0.1667, 0.364], ["N", 0.1667, 0.6667, 0.3508], ["N", 0.3333, 1.0, 0.3508], ["N", 0.1667, 0.1667, 0.3508], ["N", 0.3333, 0.5, 0.3508], ["N", 0.5, 0.8333, 0.3508], ["N", 0.5, 0.3333, 0.3508], ["N", 0.6667, 0.6667, 0.3508], ["N", 0.8333, 1.0, 0.3508], ["N", 0.6667, 0.1667, 0.3508], ["N", 0.8333, 0.5, 0.3508], ["N", 0.0, 0.8333, 0.3508], ["N", 1.0, 0.3333, 0.3508], ["H", 0.3333, 1.0, 0.3298], ["H", 0.1667, 0.1667, 0.3298], ["H", 0.3333, 0.5, 0.3298], ["H", 0.5, 0.8333, 0.3298], ["H", 0.6667, 0.6667, 0.3298], ["H", 0.6667, 0.1667, 0.3298], ["H", 0.8333, 0.5, 0.3298], ["H", 0.0, 0.8333, 0.3298], ["H", 1.0, 0.3333, 0.3298], ["Ga", 0.0083, 0.504, 0.9988], ["Ga", 0.1704, 0.8373, 0.0006], ["Ga", 0.995, 0.9965, 0.0027], ["Ga", 0.1662, 0.331, 0.0094], ["Ga", 0.3339, 0.6703, 0.9996], ["Ga", 0.3384, 0.166, 0.9987], ["Ga", 0.4945, 0.4965, 0.9973], ["Ga", 0.6674, 0.8359, 0.9972], ["Ga", 0.5043, 0.9992, 0.9986], ["Ga", 0.6676, 0.333, 0.998], ["Ga", 0.834, 0.6667, 0.0072], ["Ga", 0.8338, 0.1702, 0.0008], ["N", 0.168, 0.6694, 0.0133], ["N", 0.3385, 0.0017, 0.0132], ["N", 0.1686, 0.1638, 0.0135], ["N", 0.3334, 0.5012, 0.0133], ["N", 0.5022, 0.8321, 0.0129], ["N", 0.5021, 0.3355, 0.0119], ["N", 0.6639, 0.665, 0.0114], ["N", 0.8302, 0.0012, 0.0135], ["N", 0.6674, 0.1692, 0.013], ["N", 0.8367, 0.4992, 0.0123], ["N", 0.0008, 0.8327, 0.015], ["N", 0.0013, 0.3363, 0.0144], ["Ga", 0.167, 0.667, 0.0534], ["Ga", 0.335, 0.0002, 0.0532], ["Ga", 0.1678, 0.1641, 0.0547], ["Ga", 0.3362, 0.5032, 0.0543], ["Ga", 0.5008, 0.834, 0.053], ["Ga", 0.5004, 0.3336, 0.0526], ["Ga", 0.6644, 0.667, 0.0534], ["Ga", 0.8315, 0.9997, 0.0536], ["Ga", 0.6656, 0.1665, 0.0532], ["Ga", 0.8333, 0.4975, 0.0538], ["Ga", 0.0018, 0.8341, 0.055], ["Ga", 0.9978, 0.3336, 0.0549], ["N", 0.0, 0.5, 0.0667], ["N", 0.1667, 0.8333, 0.0667], ["N", 0.0, 0.0, 0.0667], ["N", 0.1667, 0.3333, 0.0667], ["N", 0.3333, 0.6667, 0.0667], ["N", 0.3333, 0.1667, 0.0667], ["N", 0.5, 0.5, 0.0667], ["N", 0.6667, 0.8333, 0.0667], ["N", 0.5, 0.0, 0.0667], ["N", 0.6667, 0.3333, 0.0667], ["N", 0.8333, 0.6667, 0.0667], ["N", 0.8333, 0.1667, 0.0667], ["Ga", 0.0, 0.5, 0.107], ["Ga", 0.1667, 0.8333, 0.107], ["Ga", 0.0, 0.0, 0.107], ["Ga", 0.1667, 0.3333, 0.107], ["Ga", 0.3333, 0.6667, 0.107], ["Ga", 0.3333, 0.1667, 0.107], ["Ga", 0.5, 0.5, 0.107], ["Ga", 0.6667, 0.8333, 0.107], ["Ga", 0.5, 0.0, 0.107], ["Ga", 0.6667, 0.3333, 0.107], ["Ga", 0.8333, 0.6667, 0.107], ["Ga", 0.8333, 0.1667, 0.107], ["N", 0.1667, 0.6667, 0.1202], ["N", 0.3333, 1.0, 0.1202], ["N", 0.1667, 0.1667, 0.1202], ["N", 0.3333, 0.5, 0.1202], ["N", 0.5, 0.8333, 0.1202], ["N", 0.5, 0.3333, 0.1202], ["N", 0.6667, 0.6667, 0.1202], ["N", 0.8333, 1.0, 0.1202], ["N", 0.6667, 0.1667, 0.1202], ["N", 0.8333, 0.5, 0.1202], ["N", 0.0, 0.8333, 0.1202], ["N", 1.0, 0.3333, 0.1202], ["Ga", 0.1667, 0.6667, 0.1605], ["Ga", 0.3333, 1.0, 0.1605], ["Ga", 0.1667, 0.1667, 0.1605], ["Ga", 0.3333, 0.5, 0.1605], ["Ga", 0.5, 0.8333, 0.1605], ["Ga", 0.5, 0.3333, 0.1605], ["Ga", 0.6667, 0.6667, 0.1605], ["Ga", 0.8333, 1.0, 0.1605], ["Ga", 0.6667, 0.1667, 0.1605], ["Ga", 0.8333, 0.5, 0.1605], ["Ga", 0.0, 0.8333, 0.1605], ["Ga", 1.0, 0.3333, 0.1605], ["N", 0.0, 0.5, 0.1737], ["N", 0.1667, 0.8333, 0.1737], ["N", 0.0, 0.0, 0.1737], ["N", 0.1667, 0.3333, 0.1737], ["N", 0.3333, 0.6667, 0.1737], ["N", 0.3333, 0.1667, 0.1737], ["N", 0.5, 0.5, 0.1737], ["N", 0.6667, 0.8333, 0.1737], ["N", 0.5, 0.0, 0.1737], ["N", 0.6667, 0.3333, 0.1737], ["N", 0.8333, 0.6667, 0.1737], ["N", 0.8333, 0.1667, 0.1737], ["Ga", 0.0, 0.5, 0.214], ["Ga", 0.1667, 0.8333, 0.214], ["Ga", 0.0, 0.0, 0.214], ["Ga", 0.1667, 0.3333, 0.214], ["Ga", 0.3333, 0.6667, 0.214], ["Ga", 0.3333, 0.1667, 0.214], ["Ga", 0.5, 0.5, 0.214], ["Ga", 0.6667, 0.8333, 0.214], ["Ga", 0.5, 0.0, 0.214], ["Ga", 0.6667, 0.3333, 0.214], ["Ga", 0.8333, 0.6667, 0.214], ["Ga", 0.8333, 0.1667, 0.214], ["N", 0.1667, 0.6667, 0.2272], ["N", 0.3333, 1.0, 0.2272], ["N", 0.1667, 0.1667, 0.2272], ["N", 0.3333, 0.5, 0.2272], ["N", 0.5, 0.8333, 0.2272], ["N", 0.5, 0.3333, 0.2272], ["N", 0.6667, 0.6667, 0.2272], ["N", 0.8333, 1.0, 0.2272], ["N", 0.6667, 0.1667, 0.2272], ["N", 0.8333, 0.5, 0.2272], ["N", 0.0, 0.8333, 0.2272], ["N", 1.0, 0.3333, 0.2272], ["H", 0.3333, 1.0, 0.2482], ["H", 0.1667, 0.1667, 0.2482], ["H", 0.3333, 0.5, 0.2482], ["H", 0.5, 0.8333, 0.2482], ["H", 0.6667, 0.6667, 0.2482], ["H", 0.6667, 0.1667, 0.2482], ["H", 0.8333, 0.5, 0.2482], ["H", 0.0, 0.8333, 0.2482], ["H", 1.0, 0.3333, 0.2482], ["O", 0.4479, 0.4183, 0.8377], ["O", 0.854, 0.5205, 0.9191], ["La", 0.2302, 0.4371, 0.9376], ["La", 0.4391, 0.442, 0.7905], ["O", 0.6144, 0.5886, 0.757], ["N", 0.8994, 0.4231, 0.7625], ["La", 0.8793, 0.3977, 0.7084], ["Sc", 0.6654, 0.1556, 0.6369], ["La", 0.106, 0.7015, 0.9283], ["La", 0.4603, 0.5977, 0.8631], ["La", 0.268, 0.9143, 0.8679], ["O", 0.2888, 0.719, 0.7598], ["La", 0.8709, 0.8197, 0.8834], ["O", 0.6617, 0.1618, 0.7277], ["O", 0.7654, 0.5844, 0.868], ["N", 0.5591, 0.3278, 0.8961], ["O", 0.247, 0.552, 0.8437], ["O", 0.6747, 0.8415, 0.9595], ["O", 0.157, 0.8522, 0.9637], ["Sc", 0.8554, 0.3553, 0.9394], ["O", 0.4483, 0.8637, 0.8475], ["La", 0.8603, 0.0415, 0.9359], ["O", 0.9203, 0.4202, 0.8568], ["O", 0.7974, 0.2092, 0.6706], ["La", 0.3022, 0.9773, 0.6505], ["La", 0.0524, 0.3964, 0.8141], ["La", 0.791, 0.1639, 0.7702], ["O", 0.0434, 0.8709, 0.914], ["O", 0.9042, 0.053, 0.8869], ["O", 0.7844, 0.157, 0.834], ["O", 0.1115, 0.6395, 0.8085], ["N", 0.1711, 0.9964, 0.6052], ["O", 0.336, 0.4083, 0.8961], ["La", 0.1145, 0.1004, 0.7535], ["La", 0.5893, 0.6722, 0.7133], ["La", 0.4915, 0.2378, 0.7183], ["O", 0.2783, 0.6253, 0.9066], ["O", 0.8439, 0.6698, 0.6167], ["O", 0.0706, 0.2687, 0.8523], ["La", 0.0183, 0.3548, 0.6432], ["Sc", 0.8801, 0.2144, 0.872], ["La", 0.0661, 0.6927, 0.7637], ["N", 0.9378, 0.0673, 0.7863], ["O", 0.0244, 0.4998, 0.9611], ["O", 0.7149, 0.4709, 0.7189], ["O", 0.5052, 0.2102, 0.6687], ["O", 0.547, 0.6834, 0.8098], ["N", 0.6649, 0.8874, 0.7397], ["Sc", 0.7656, 0.4138, 0.8848], ["Sc", 0.4308, 0.2665, 0.8616], ["O", 0.9982, 0.5074, 0.6149], ["O", 0.8447, 0.6428, 0.7881], ["La", 0.4525, 0.9069, 0.7354], ["O", 0.378, 0.6609, 0.7065], ["O", 0.3558, 0.9257, 0.9106], ["O", 0.6248, 0.7147, 0.9016], ["O", 0.6773, 0.3122, 0.6157], ["Sc", 0.7351, 0.4793, 0.7619], ["Sc", 0.1438, 0.0155, 0.9439], ["O", 0.323, 0.6621, 0.962], ["La", 0.0781, 0.084, 0.8274], ["O", 0.2595, 0.1592, 0.7945], ["O", 0.0935, 0.6894, 0.8762], ["N", 0.6164, 0.6406, 0.6644], ["Sc", 0.5803, 0.0449, 0.8308], ["Sc", 0.1505, 0.2243, 0.8887], ["La", 0.804, 0.0589, 0.7057], ["O", 0.9855, 0.2206, 0.7325], ["O", 0.4881, 0.0027, 0.6186], ["O", 0.8622, 0.2046, 0.9635], ["La", 0.3612, 0.7223, 0.8052], ["Sc", 0.1267, 0.526, 0.8768], ["Sc", 0.0064, 0.6626, 0.6383], ["O", 0.6805, 0.3393, 0.96], ["O", 0.7524, 0.2234, 0.9047], ["O", 0.4638, 0.1346, 0.8348], ["La", 0.8193, 0.844, 0.6413], ["O", 0.5611, 0.3121, 0.775], ["O", 0.3353, 0.8997, 0.6937], ["O", 0.0351, 0.3623, 0.9053], ["O", 0.2146, 0.7196, 0.6482], ["O", 0.3188, 0.3284, 0.7344], ["O", 0.3518, 0.0552, 0.7498], ["O", 0.5332, 0.0095, 0.7902], ["O", 0.9858, 0.856, 0.7445], ["La", 0.7591, 0.8092, 0.779], ["O", 0.4604, 0.4854, 0.9601], ["O", 0.8327, 0.8875, 0.6881], ["O", 0.8838, 0.5415, 0.6678], ["O", 0.0416, 0.8397, 0.6603], ["O", 0.2371, 0.4568, 0.7846], ["La", 0.9301, 0.7466, 0.7007], ["O", 0.1082, 0.4567, 0.6871], ["Sc", 0.4224, 0.125, 0.7883], ["La", 0.6449, 0.4506, 0.6485], ["La", 0.4815, 0.8091, 0.931], ["O", 0.333, 0.1542, 0.961], ["O", 0.9784, 0.9739, 0.9658], ["La", 0.2044, 0.4523, 0.7344], ["Sc", 0.222, 0.6843, 0.6885], ["O", 0.1172, 0.1784, 0.9295], ["O", 0.0646, 0.6473, 0.7159], ["O", 0.2034, 0.3891, 0.6171], ["O", 0.5038, 0.4806, 0.6154], ["O", 0.9821, 0.8535, 0.8407], ["O", 0.6275, 0.8018, 0.6153], ["La", 0.4991, 0.148, 0.9308], ["La", 0.6124, 0.5179, 0.9253], ["N", 0.2285, 0.1153, 0.8691], ["La", 0.4378, 0.6175, 0.637], ["La", 0.9201, 0.6248, 0.8326], ["O", 0.5242, 0.9965, 0.9612], ["O", 0.8286, 0.1533, 0.6174]]}, "structure_after_r2scan": {"lattice_angstrom": [[9.567, 5.524, 0.0], [-9.567, 5.524, 0.0], [0.0, 0.0, 48.542]], "sites_fractional": [["Ga", 0.9937, 0.4955, 0.5785], ["Ga", 0.1655, 0.8525, 0.5785], ["Ga", 0.0217, 0.0002, 0.5776], ["Ga", 0.1688, 0.337, 0.5795], ["Ga", 0.3292, 0.6675, 0.5708], ["Ga", 0.3139, 0.1477, 0.5794], ["Ga", 0.4977, 0.4953, 0.5797], ["Ga", 0.6661, 0.8299, 0.5784], ["Ga", 0.4969, 0.9974, 0.5797], ["Ga", 0.6629, 0.3269, 0.5789], ["Ga", 0.8308, 0.6623, 0.5773], ["Ga", 0.8383, 0.1628, 0.5779], ["N", 0.1624, 0.6725, 0.5667], ["N", 0.3394, 0.9993, 0.5633], ["N", 0.1683, 0.1756, 0.5634], ["N", 0.3347, 0.5026, 0.5647], ["N", 0.5005, 0.8339, 0.565], ["N", 0.4908, 0.3232, 0.5671], ["N", 0.663, 0.662, 0.565], ["N", 0.8409, 0.9948, 0.5664], ["N", 0.6675, 0.1608, 0.5656], ["N", 0.8272, 0.4939, 0.5647], ["N", 0.9935, 0.8252, 0.5624], ["N", 0.001, 0.3337, 0.5649], ["Ga", 0.1636, 0.6679, 0.5246], ["Ga", 0.3348, 0.0005, 0.5241], ["Ga", 0.1672, 0.1683, 0.5241], ["Ga", 0.3336, 0.4979, 0.5242], ["Ga", 0.5021, 0.836, 0.5242], ["Ga", 0.4982, 0.331, 0.526], ["Ga", 0.6663, 0.6658, 0.525], ["Ga", 0.8354, 0.9994, 0.5254], ["Ga", 0.6667, 0.1661, 0.5253], ["Ga", 0.832, 0.4991, 0.5248], ["Ga", 0.9987, 0.8323, 0.5236], ["Ga", 0.0005, 0.3331, 0.525], ["N", 0.0, 0.5, 0.5113], ["N", 0.1667, 0.8333, 0.5113], ["N", 0.0, 0.0, 0.5113], ["N", 0.1667, 0.3333, 0.5113], ["N", 0.3333, 0.6667, 0.5113], ["N", 0.3333, 0.1667, 0.5113], ["N", 0.5, 0.5, 0.5113], ["N", 0.6667, 0.8333, 0.5113], ["N", 0.5, 0.0, 0.5113], ["N", 0.6667, 0.3333, 0.5113], ["N", 0.8333, 0.6667, 0.5113], ["N", 0.8333, 0.1667, 0.5113], ["Ga", 0.0, 0.5, 0.471], ["Ga", 0.1667, 0.8333, 0.471], ["Ga", 0.0, 0.0, 0.471], ["Ga", 0.1667, 0.3333, 0.471], ["Ga", 0.3333, 0.6667, 0.471], ["Ga", 0.3333, 0.1667, 0.471], ["Ga", 0.5, 0.5, 0.471], ["Ga", 0.6667, 0.8333, 0.471], ["Ga", 0.5, 0.0, 0.471], ["Ga", 0.6667, 0.3333, 0.471], ["Ga", 0.8333, 0.6667, 0.471], ["Ga", 0.8333, 0.1667, 0.471], ["N", 0.1667, 0.6667, 0.4578], ["N", 0.3333, 1.0, 0.4578], ["N", 0.1667, 0.1667, 0.4578], ["N", 0.3333, 0.5, 0.4578], ["N", 0.5, 0.8333, 0.4578], ["N", 0.5, 0.3333, 0.4578], ["N", 0.6667, 0.6667, 0.4578], ["N", 0.8333, 1.0, 0.4578], ["N", 0.6667, 0.1667, 0.4578], ["N", 0.8333, 0.5, 0.4578], ["N", 0.0, 0.8333, 0.4578], ["N", 1.0, 0.3333, 0.4578], ["Ga", 0.1667, 0.6667, 0.4175], ["Ga", 0.3333, 1.0, 0.4175], ["Ga", 0.1667, 0.1667, 0.4175], ["Ga", 0.3333, 0.5, 0.4175], ["Ga", 0.5, 0.8333, 0.4175], ["Ga", 0.5, 0.3333, 0.4175], ["Ga", 0.6667, 0.6667, 0.4175], ["Ga", 0.8333, 1.0, 0.4175], ["Ga", 0.6667, 0.1667, 0.4175], ["Ga", 0.8333, 0.5, 0.4175], ["Ga", 0.0, 0.8333, 0.4175], ["Ga", 1.0, 0.3333, 0.4175], ["N", 0.0, 0.5, 0.4043], ["N", 0.1667, 0.8333, 0.4043], ["N", 0.0, 0.0, 0.4043], ["N", 0.1667, 0.3333, 0.4043], ["N", 0.3333, 0.6667, 0.4043], ["N", 0.3333, 0.1667, 0.4043], ["N", 0.5, 0.5, 0.4043], ["N", 0.6667, 0.8333, 0.4043], ["N", 0.5, 0.0, 0.4043], ["N", 0.6667, 0.3333, 0.4043], ["N", 0.8333, 0.6667, 0.4043], ["N", 0.8333, 0.1667, 0.4043], ["Ga", 0.0, 0.5, 0.364], ["Ga", 0.1667, 0.8333, 0.364], ["Ga", 0.0, 0.0, 0.364], ["Ga", 0.1667, 0.3333, 0.364], ["Ga", 0.3333, 0.6667, 0.364], ["Ga", 0.3333, 0.1667, 0.364], ["Ga", 0.5, 0.5, 0.364], ["Ga", 0.6667, 0.8333, 0.364], ["Ga", 0.5, 0.0, 0.364], ["Ga", 0.6667, 0.3333, 0.364], ["Ga", 0.8333, 0.6667, 0.364], ["Ga", 0.8333, 0.1667, 0.364], ["N", 0.1667, 0.6667, 0.3508], ["N", 0.3333, 1.0, 0.3508], ["N", 0.1667, 0.1667, 0.3508], ["N", 0.3333, 0.5, 0.3508], ["N", 0.5, 0.8333, 0.3508], ["N", 0.5, 0.3333, 0.3508], ["N", 0.6667, 0.6667, 0.3508], ["N", 0.8333, 1.0, 0.3508], ["N", 0.6667, 0.1667, 0.3508], ["N", 0.8333, 0.5, 0.3508], ["N", 0.0, 0.8333, 0.3508], ["N", 1.0, 0.3333, 0.3508], ["H", 0.3333, 1.0, 0.3298], ["H", 0.1667, 0.1667, 0.3298], ["H", 0.3333, 0.5, 0.3298], ["H", 0.5, 0.8333, 0.3298], ["H", 0.6667, 0.6667, 0.3298], ["H", 0.6667, 0.1667, 0.3298], ["H", 0.8333, 0.5, 0.3298], ["H", 0.0, 0.8333, 0.3298], ["H", 1.0, 0.3333, 0.3298], ["Ga", 0.0067, 0.505, 0.9985], ["Ga", 0.1688, 0.8379, 1.0], ["Ga", 0.9936, 0.9968, 0.0023], ["Ga", 0.1663, 0.3317, 0.0089], ["Ga", 0.3329, 0.6705, 0.9994], ["Ga", 0.3375, 0.1662, 0.9982], ["Ga", 0.4922, 0.4957, 0.9966], ["Ga", 0.6652, 0.8353, 0.9964], ["Ga", 0.5035, 0.9991, 0.9981], ["Ga", 0.6656, 0.332, 0.998], ["Ga", 0.8332, 0.6675, 0.0065], ["Ga", 0.8332, 0.1711, 0.0003], ["N", 0.1669, 0.6702, 0.0133], ["N", 0.3376, 0.0018, 0.013], ["N", 0.1678, 0.1641, 0.0135], ["N", 0.3329, 0.5019, 0.0136], ["N", 0.5012, 0.8323, 0.0129], ["N", 0.5007, 0.3355, 0.012], ["N", 0.6626, 0.6648, 0.0113], ["N", 0.8286, 0.0014, 0.0134], ["N", 0.6666, 0.1686, 0.0132], ["N", 0.8354, 0.4997, 0.0123], ["N", 0.9993, 0.8333, 0.015], ["N", 0.0013, 0.3374, 0.0142], ["Ga", 0.167, 0.6674, 0.053], ["Ga", 0.335, 0.0004, 0.0528], ["Ga", 0.1678, 0.1643, 0.0542], ["Ga", 0.336, 0.5032, 0.054], ["Ga", 0.5007, 0.8342, 0.0526], ["Ga", 0.5003, 0.3337, 0.0522], ["Ga", 0.6639, 0.6669, 0.0529], ["Ga", 0.8311, 0.9997, 0.0531], ["Ga", 0.6654, 0.1662, 0.0529], ["Ga", 0.8332, 0.4978, 0.0534], ["Ga", 0.0015, 0.834, 0.0547], ["Ga", 0.9978, 0.3338, 0.0544], ["N", 0.0, 0.5, 0.0667], ["N", 0.1667, 0.8333, 0.0667], ["N", 0.0, 0.0, 0.0667], ["N", 0.1667, 0.3333, 0.0667], ["N", 0.3333, 0.6667, 0.0667], ["N", 0.3333, 0.1667, 0.0667], ["N", 0.5, 0.5, 0.0667], ["N", 0.6667, 0.8333, 0.0667], ["N", 0.5, 0.0, 0.0667], ["N", 0.6667, 0.3333, 0.0667], ["N", 0.8333, 0.6667, 0.0667], ["N", 0.8333, 0.1667, 0.0667], ["Ga", 0.0, 0.5, 0.107], ["Ga", 0.1667, 0.8333, 0.107], ["Ga", 0.0, 0.0, 0.107], ["Ga", 0.1667, 0.3333, 0.107], ["Ga", 0.3333, 0.6667, 0.107], ["Ga", 0.3333, 0.1667, 0.107], ["Ga", 0.5, 0.5, 0.107], ["Ga", 0.6667, 0.8333, 0.107], ["Ga", 0.5, 0.0, 0.107], ["Ga", 0.6667, 0.3333, 0.107], ["Ga", 0.8333, 0.6667, 0.107], ["Ga", 0.8333, 0.1667, 0.107], ["N", 0.1667, 0.6667, 0.1202], ["N", 0.3333, 1.0, 0.1202], ["N", 0.1667, 0.1667, 0.1202], ["N", 0.3333, 0.5, 0.1202], ["N", 0.5, 0.8333, 0.1202], ["N", 0.5, 0.3333, 0.1202], ["N", 0.6667, 0.6667, 0.1202], ["N", 0.8333, 1.0, 0.1202], ["N", 0.6667, 0.1667, 0.1202], ["N", 0.8333, 0.5, 0.1202], ["N", 0.0, 0.8333, 0.1202], ["N", 1.0, 0.3333, 0.1202], ["Ga", 0.1667, 0.6667, 0.1605], ["Ga", 0.3333, 1.0, 0.1605], ["Ga", 0.1667, 0.1667, 0.1605], ["Ga", 0.3333, 0.5, 0.1605], ["Ga", 0.5, 0.8333, 0.1605], ["Ga", 0.5, 0.3333, 0.1605], ["Ga", 0.6667, 0.6667, 0.1605], ["Ga", 0.8333, 1.0, 0.1605], ["Ga", 0.6667, 0.1667, 0.1605], ["Ga", 0.8333, 0.5, 0.1605], ["Ga", 0.0, 0.8333, 0.1605], ["Ga", 1.0, 0.3333, 0.1605], ["N", 0.0, 0.5, 0.1737], ["N", 0.1667, 0.8333, 0.1737], ["N", 0.0, 0.0, 0.1737], ["N", 0.1667, 0.3333, 0.1737], ["N", 0.3333, 0.6667, 0.1737], ["N", 0.3333, 0.1667, 0.1737], ["N", 0.5, 0.5, 0.1737], ["N", 0.6667, 0.8333, 0.1737], ["N", 0.5, 0.0, 0.1737], ["N", 0.6667, 0.3333, 0.1737], ["N", 0.8333, 0.6667, 0.1737], ["N", 0.8333, 0.1667, 0.1737], ["Ga", 0.0, 0.5, 0.214], ["Ga", 0.1667, 0.8333, 0.214], ["Ga", 0.0, 0.0, 0.214], ["Ga", 0.1667, 0.3333, 0.214], ["Ga", 0.3333, 0.6667, 0.214], ["Ga", 0.3333, 0.1667, 0.214], ["Ga", 0.5, 0.5, 0.214], ["Ga", 0.6667, 0.8333, 0.214], ["Ga", 0.5, 0.0, 0.214], ["Ga", 0.6667, 0.3333, 0.214], ["Ga", 0.8333, 0.6667, 0.214], ["Ga", 0.8333, 0.1667, 0.214], ["N", 0.1667, 0.6667, 0.2272], ["N", 0.3333, 1.0, 0.2272], ["N", 0.1667, 0.1667, 0.2272], ["N", 0.3333, 0.5, 0.2272], ["N", 0.5, 0.8333, 0.2272], ["N", 0.5, 0.3333, 0.2272], ["N", 0.6667, 0.6667, 0.2272], ["N", 0.8333, 1.0, 0.2272], ["N", 0.6667, 0.1667, 0.2272], ["N", 0.8333, 0.5, 0.2272], ["N", 0.0, 0.8333, 0.2272], ["N", 1.0, 0.3333, 0.2272], ["H", 0.3333, 1.0, 0.2482], ["H", 0.1667, 0.1667, 0.2482], ["H", 0.3333, 0.5, 0.2482], ["H", 0.5, 0.8333, 0.2482], ["H", 0.6667, 0.6667, 0.2482], ["H", 0.6667, 0.1667, 0.2482], ["H", 0.8333, 0.5, 0.2482], ["H", 0.0, 0.8333, 0.2482], ["H", 1.0, 0.3333, 0.2482], ["O", 0.4295, 0.4127, 0.8367], ["O", 0.8421, 0.5176, 0.919], ["La", 0.207, 0.4367, 0.9377], ["La", 0.4003, 0.4223, 0.7897], ["O", 0.5878, 0.5679, 0.7601], ["N", 0.8728, 0.4141, 0.7599], ["La", 0.8415, 0.3848, 0.7067], ["Sc", 0.6697, 0.1498, 0.633], ["La", 0.0872, 0.7012, 0.9278], ["La", 0.4488, 0.6054, 0.8588], ["La", 0.2528, 0.9153, 0.8683], ["O", 0.2521, 0.6948, 0.7575], ["La", 0.8528, 0.8168, 0.8842], ["O", 0.63, 0.1403, 0.7268], ["O", 0.7384, 0.5811, 0.8693], ["N", 0.5387, 0.3123, 0.8937], ["O", 0.2252, 0.5511, 0.8434], ["O", 0.6692, 0.8388, 0.959], ["O", 0.1473, 0.853, 0.9637], ["Sc", 0.848, 0.3553, 0.9387], ["O", 0.4266, 0.858, 0.8468], ["La", 0.8535, 0.0404, 0.9359], ["O", 0.8991, 0.4189, 0.8572], ["O", 0.7698, 0.1976, 0.6686], ["La", 0.2868, 0.9714, 0.6512], ["La", 0.0199, 0.3908, 0.8144], ["La", 0.7665, 0.1593, 0.7675], ["O", 0.0321, 0.8753, 0.9141], ["O", 0.8883, 0.0517, 0.887], ["O", 0.7607, 0.1514, 0.8352], ["O", 0.0829, 0.6365, 0.8074], ["N", 0.164, 0.9964, 0.605], ["O", 0.3282, 0.4168, 0.897], ["La", 0.0741, 0.0877, 0.7524], ["La", 0.5228, 0.6083, 0.7172], ["La", 0.4508, 0.217, 0.7194], ["O", 0.2514, 0.6258, 0.9072], ["O", 0.852, 0.6781, 0.615], ["O", 0.05, 0.2696, 0.8527], ["La", 0.0176, 0.3413, 0.6446], ["Sc", 0.8595, 0.2102, 0.8726], ["La", 0.0344, 0.6879, 0.7618], ["N", 0.9095, 0.0571, 0.7847], ["O", 0.0191, 0.5015, 0.9609], ["O", 0.6683, 0.4501, 0.7187], ["O", 0.4474, 0.2117, 0.6709], ["O", 0.5108, 0.6713, 0.8091], ["N", 0.6318, 0.8474, 0.7362], ["Sc", 0.7486, 0.4135, 0.885], ["Sc", 0.4119, 0.2572, 0.8591], ["O", 0.9834, 0.4872, 0.6157], ["O", 0.8196, 0.6292, 0.7878], ["La", 0.4273, 0.8864, 0.7348], ["O", 0.3409, 0.6446, 0.7047], ["O", 0.3423, 0.9273, 0.9109], ["O", 0.5999, 0.7204, 0.8995], ["O", 0.6602, 0.3101, 0.6167], ["Sc", 0.7025, 0.4628, 0.7619], ["Sc", 0.141, 0.0205, 0.943], ["O", 0.319, 0.6605, 0.9623], ["La", 0.0472, 0.08, 0.8269], ["O", 0.2269, 0.1463, 0.7933], ["O", 0.0719, 0.6912, 0.8748], ["N", 0.6269, 0.6611, 0.6697], ["Sc", 0.5573, 0.0363, 0.8296], ["Sc", 0.1394, 0.2276, 0.8879], ["La", 0.7647, 0.0284, 0.7031], ["O", 0.9428, 0.202, 0.7306], ["O", 0.4815, 0.9955, 0.6183], ["O", 0.8653, 0.2086, 0.9635], ["La", 0.3288, 0.7162, 0.8041], ["Sc", 0.1068, 0.5265, 0.8764], ["Sc", 0.9845, 0.6424, 0.6392], ["O", 0.6761, 0.3317, 0.9606], ["O", 0.737, 0.2198, 0.9059], ["O", 0.4356, 0.1211, 0.8327], ["La", 0.8563, 0.8726, 0.6381], ["O", 0.529, 0.2909, 0.774], ["O", 0.3194, 0.8934, 0.693], ["O", 0.0174, 0.3607, 0.9054], ["O", 0.1979, 0.7062, 0.6479], ["O", 0.3096, 0.3527, 0.7341], ["O", 0.3138, 0.0303, 0.7499], ["O", 0.5018, 0.9905, 0.7893], ["O", 0.9446, 0.8442, 0.7439], ["La", 0.7311, 0.7945, 0.7782], ["O", 0.4472, 0.4797, 0.9602], ["O", 0.8903, 0.9501, 0.6815], ["O", 0.8436, 0.5276, 0.6671], ["O", 0.0305, 0.8227, 0.6599], ["O", 0.1977, 0.4381, 0.7846], ["La", 0.8834, 0.7403, 0.6992], ["O", 0.0708, 0.4498, 0.6876], ["Sc", 0.3881, 0.1064, 0.7877], ["La", 0.6113, 0.4362, 0.651], ["La", 0.4666, 0.8054, 0.9296], ["O", 0.3305, 0.1544, 0.9608], ["O", 0.9768, 0.9786, 0.9657], ["La", 0.1602, 0.4452, 0.7355], ["Sc", 0.1892, 0.6767, 0.6885], ["O", 0.1103, 0.1807, 0.9289], ["O", 0.0252, 0.6458, 0.714], ["O", 0.1832, 0.3563, 0.6165], ["O", 0.4989, 0.5029, 0.6172], ["O", 0.9383, 0.8478, 0.8396], ["O", 0.6454, 0.8243, 0.6162], ["La", 0.4985, 0.1481, 0.9301], ["La", 0.562, 0.5032, 0.9196], ["N", 0.2081, 0.1141, 0.8676], ["La", 0.4626, 0.6606, 0.6416], ["La", 0.8955, 0.6246, 0.8325], ["O", 0.5213, 0.9941, 0.961], ["O", 0.8347, 0.1511, 0.6159]]}, "definitions": "The barrier for holes is the channel's valence edge less the insulator's, and that for electrons is the insulator's conduction edge less the channel's. By our own rule, the glass's valence edge passes over one filled level for every 20 anions, which in oxides usually puts it 0.2 to 0.7 eV under the highest, and with nitrogen can put it further. Its conduction edge passes over up to as many empty levels that are spread over fewer than ten atoms.", "run_times": ["r²SCAN and HSE06 on the channel's crystal (4 atoms): 11 s on 16 vCPUs (Intel Xeon).", "melt, quench and vibrations of the glass with PET-MAD, 6 runs (97 atoms): 1,941 to 2,314 s each on 4 vCPUs (AMD EPYC).", "r²SCAN relaxation of the glass in the DFT code, 6 runs (97 atoms): 365 to 1,195 s each on 16 vCPUs (Intel Xeon).", "levels of the glass in the DFT code, once with HSE06 and twice with dielectric-dependent PBE0, 6 runs (97 atoms): 465 to 896 s each on 16 vCPUs (Intel Xeon).", "melt and quench of the insulator on the channel with PET-MAD, 10 runs (281 atoms): 488 to 1,452 s each on 16 vCPUs (AMD EPYC, Intel Xeon).", "r²SCAN relaxation of the stack in the DFT code, 10 runs (371 atoms): 765 to 2,161 s each on 16 vCPUs (Intel Xeon)."]}